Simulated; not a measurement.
{"formula": "GeAsTe3", "space_group": "P-31m", "property": "lattice thermal conductivity", "of": {"temperature_K": 600}, "method": {"name": "the phonons' Boltzmann equation with three-phonon, four-phonon and isotope scattering, and wave-like tunnelling between branches, on forces from r²SCAN+rVV10", "program": "The DFT code, phono3py 4.13 and FourPhonon 1.3, with our own scripts for the force constants", "known_error": "In our tests near 300 K, some in PBEsol, crystals that were too anharmonic for this method or had imaginary modes came out at 0.3 to 4 times the measured value."}, "notes": ["The crystal is taken as perfectly ordered, and any mixing of its elements on one kind of site, as in a solid solution, would usually lower the conductivity, and greatly if their masses differ widely.", "Wavevectors q are in the reciprocal axes of the conventional cell.", "The values leave out spin–orbit coupling."], "caution": "Some of these results are doubtful; see the notes after them.", "structure": {"cell": {"a": 7.033, "c": 7.112}, "sites": [["Ge", "2e", 0, 0, 0.1668], ["As", "2c", "1/3", "2/3", 0], ["Te", "6k", 0.355, 0, 0.2624]], "relaxed_in": "r²SCAN+rVV10", "starting_structure": "a guess, made by putting other elements into another crystal's structure, and relaxing or resizing it with learned potentials"}, "values": {"conductivity_W_per_m_K": null}, "ground_state": {"method": "r²SCAN+rVV10", "program": "dft", "energy_above_hull_meV_per_atom": 15, "magnetic_order": "none"}, "notes_on_the_results": {"notes": ["The conductivity isn't settled, since at 600 K the calculated widths of its phonons are on average 19.3% of their frequencies, counting none as over 100%, and we trust this perturbation theory only up to 8%. The fitted force constants give no imaginary phonon.", "Much of the heat would pass by tunnelling between modes, which this method overestimates in a crystal of weakly bound layers, chains or molecules. The solution itself came to 0.67 W/(m K), as a mean over directions. That and the figures below may be far off, and count as no values. In our tests, crystals that were too anharmonic mostly came out at 0.4 to 0.9 times their measured conductivities, but CuI at 4 times. The force constants were fitted to the forces in 96 randomly displaced supercells, with Born charges found by perturbation theory with r²SCAN.", "By direction, the solution came to 0.83 W/(m K) in the plane of a and b, and 0.35 along c. The lowest isn't settled, since much of it is tunnelling between modes, which this method overestimates across weakly bound layers or chains.", "The heat capacity is 1.35 MJ/(m³ K). In displacements as large as classical thermal motion's, the cubic forces are 28% of the harmonic ones. The strongest bonds set that figure, which says little of a loosely held atom. Over all the modes, most of which carry little heat, the phonons' widths are on average 19.3% of their frequencies. Four-phonon collisions make 20% of the scattering of those that carry the heat.", "Half of the heat is carried by phonons below 22 cm⁻¹, and nine tenths below 47, in a spectrum that reaches 298 and whose widest gap runs from 235 to 297. Half is carried by free paths of over 14 nm, in modes that hold 0.81% of the heat capacity. Half is carried by phonons that are faster than 1.6 km/s, and half by those that live longer than 8.9 ps. These medians follow whichever modes still carry the heat, so more scattering can raise them.", "By frequency, in steps of 10 cm⁻¹ from zero, the shares of the heat are 4, 39, 26, 15, 7, 3 and 2%, with 4% above 70. By branch, counted from the lowest at each wavevector, the first 6 carry 36, 27, 25, 3, 1 and 1%, and the other 24 together 7%.", "These are the 8 modes with the largest shares of the heat on this mesh of 1,089 wavevectors, each with its number of equivalent wavevectors, its frequency, speed and lifetime, and their joint share: branch 3 at q = (1/11, 0, 1/9), ×12, 20 cm⁻¹, 3.1 km/s, 11 ps, 5.7%; branch 3 at q = (1/11, 0, 0), ×6, 18 cm⁻¹, 3.4 km/s, 15 ps, 5.3%; branch 2 at q = (1/11, 0, 1/9), ×12, 12 cm⁻¹, 2.0 km/s, 21 ps, 4.6%; branch 1 at q = (1/11, 0, 1/9), ×12, 11 cm⁻¹, 1.5 km/s, 32 ps, 4.0%; branch 2 at q = (1/11, 0, 0), ×6, 11 cm⁻¹, 2.1 km/s, 22 ps, 2.9%; branch 1 at q = (1/11, 0, 0), ×6, 6 cm⁻¹, 1.2 km/s, 52 ps, 2.4%; branch 1 at q = (1/11, 0, 2/9), ×12, 14 cm⁻¹, 1.7 km/s, 16 ps, 2.0%; branch 2 at q = (1/11, 0, 4/9), ×12, 23 cm⁻¹, 2.1 km/s, 11 ps, 1.9%. The modes nearest Γ also stand for the longer waves that the mesh misses, so their shares, and those of the lowest frequencies, depend on the mesh. The four-phonon rates are sampled at random, so the lifetime and share of a mode that is scattered mostly that way can be far off.", "It would be 25% higher without four-phonon scattering, the same with one isotope of each element, and 1% lower by relaxation times, which treat every collision as resisting the flow. Tunnelling between modes gives 34% of it, or 0.23 W/(m K), which is left out of the shares of the heat above. Our own correction for the longest sound waves, which phono3py's mesh samples poorly, gives 8% of the conductivity. In grains of 100 nm, whose walls scatter every phonon, it is 0.59 W/(m K), or 88% as much. Of the heat in those grains, tunnelling aside, half is carried below 25 cm⁻¹ and nine tenths below 54, and the lowest three branches carry 85%. Tunnelling isn't calculated again for the mean values without four-phonon scattering, with one isotope of each element and in grains, but is held at 0.23 W/(m K).", "By the fitted force constants, the lowest optical mode at Γ is 38 cm⁻¹, with 75% of its kinetic energy on As and 25% on Te; and the lowest mode of the waves that double the cell, at A, is 17 cm⁻¹, moving the atoms mostly perpendicular to c, with 69% of its kinetic energy on Te, 17% on As and 13% on Ge. Under 40 cm⁻¹ the fit can be off by tens of cm⁻¹, and can hide a weak instability.", "At 600 K its phonons are strongly damped. Heat then also shifts their frequencies, which is left out, and can change the value by a third or more.", "A separate calculation of its harmonic spectrum, by frozen waves, found no imaginary mode at its own wavevectors.", "The remaining notes are on the crystal's structure and ground state.", "In r²SCAN+rVV10, a gap as narrow as this crystal's is often half the real one, or less."]}, "run_times": {"this_property": ["Drawing of randomly displaced supercells: 1 s on 4 vCPUs (AMD EPYC).", "r²SCAN+rVV10 single point, 100 runs: from 15 s (30 atoms, 16 k-points) to 72 s (50 atoms, 36 k-points) on 16 vCPUs (AMD EPYC), summing to 52 min.", "r²SCAN DFPT permittivity and Born charges with their ground state (10 atoms, 150 k-points, further k-points of its own for the field's response): 86 s on 16 vCPUs (AMD EPYC).", "phono3py and FourPhonon, phonon Boltzmann transport with three-phonon scattering and randomly sampled four-phonon processes, after a fit of force constants to given forces (10 atoms, 1,089 three-phonon q-points): 5.8 min on 16 vCPUs (AMD EPYC).", "Together these used 16 vCPU-hours."]}}